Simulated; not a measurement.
{"formula": "PON9", "space_group": "P2_1/c", "property": "spin–orbit splittings at the band edges", "method": {"name": "r²SCAN with spin–orbit coupling", "program": "dft", "known_error": "In our tests on 11 semiconductors with no atom heavier than tellurium, r²SCAN's split-off energies were typically 5% under the measured ones (in Carrier and Wei, arXiv:cond-mat/0403409), while its gaps are usually too narrow, and its spin splittings have had only one test against measurement (Sakano et al., arXiv:1205.3005)."}, "notes": ["The bands, and so the gap, were made self-consistent with spin–orbit coupling, with no atom moved.", "The crystal has an inversion, which with time reversal keeps every level twofold, so no band's spins are split.", "Coordinates of k are in the reciprocal axes of the conventional cell.", "The remaining notes are on the crystal's structure and ground state.", "In a crystal of molecules, the gap in r²SCAN+rVV10 was typically 35 to 45% narrower than by G₀W₀ in our tests."], "structure": {"cell": {"a": 6.969, "b": 12.02, "c": 7.641, "beta": 111.58}, "sites": [["P", "4e", 0.156, 0.111, 0.1752], ["O", "4e", 0.0862, 0.1107, 0.9694], ["N", "4e", 0.0306, 0.6117, 0.235], ["N", "4e", 0.2125, 0.6116, 0.3408], ["N", "4e", 0.2223, 0.6451, 0.9312], ["N", "4e", 0.2564, 0.5695, 0.8611], ["N", "4e", 0.272, 0.1022, 0.6627], ["N", "4e", 0.2821, 0.1907, 0.7128], ["N", "4e", 0.3151, 0.0097, 0.2929], ["N", "4e", 0.3126, 0.216, 0.2841], ["N", "4e", 0.3835, 0.6123, 0.4232]], "relaxed_in": "r²SCAN+rVV10", "starting_structure": "a measured one from the Crystallography Open Database"}, "values": {"r²SCAN_gap_without_the_coupling_eV": 4.38, "r²SCAN_gap_with_the_coupling_eV": 4.38, "valence_top_at": "near k = (0.08, 0, 0)", "conduction_bottom_at": "near k = (0.02, 0, 0.23)", "valence_spin_splitting_meV": 0, "valence_spin_splitting_coefficient_α_eV_Å": 0, "conduction_spin_splitting_meV": 0, "conduction_spin_splitting_coefficient_α_eV_Å": 0}, "ground_state": {"method": "r²SCAN+rVV10", "program": "dft", "energy_above_hull_meV_per_atom": 627, "magnetic_order": "none"}, "notes_on_the_results": {"notes": ["Without the coupling, neither edge is a threefold level that lies clear of the other bands, so no split-off energy is given."]}, "run_times": {"this_property": ["r²SCAN single point, 2 runs (44 atoms): 10 s (20 k-points) and 20 s (72 k-points) on 16 vCPUs.", "r²SCAN single point with band energies, 2 runs (44 atoms, 20 k-points): 24 s (bands at 30 k-points) and 40 s (bands at 68 k-points) on 16 vCPUs (Intel Xeon).", "r²SCAN+SOC single point with band energies (44 atoms, 20 k-points, with a search for the band edges over many further k-points): 38 s on 16 vCPUs (Intel Xeon).", "Together these used 35 vCPU-minutes."]}}